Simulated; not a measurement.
{"formula": "Dy8CoGa3", "space_group": "P6_3mc", "property": "Bader charges", "method": {"name": "r²SCAN, with Bader's analysis of the density", "program": "our DFT code", "known_error": "In our tests on ten compounds of lanthanides with 4f in the core, our DFT code's charge on the lanthanide was 0.03 to 0.08 e higher than VASP's, and no other element's differed by more."}, "notes": ["Sites are numbered by element in the order of the structure's list, and are given only where an element's atoms differ by 0.05 e or more.", "A Bader charge is not an oxidation state: in a salt it's usually smaller, and in an alloy it also counts how the atoms share the space.", "Our own script averages the atoms' charges, and gives any maximum of the density on a bond between two like atoms of a non-metal or metalloid to those atoms.", "The remaining notes are on the crystal's structure and ground state.", "Dy is calculated as trivalent, with its 4f electrons held in the core, so their moment and levels are left out. Its PAW file is pslibrary's, regenerated with an added f projector that was set by agreement with VASP.", "r²SCAN can choose the wrong magnetic order, or give one to a crystal that really has none."], "caution": "The crystal's structure or ground state is in some doubt; see the notes after the results.", "values": {"mean_charges_e": {"Dy": 1.12, "Co": -2.55, "Ga": -2.14}, "charges_of_unlike_sites_e": {"Dy1": 1.18, "Dy2": 1.1, "Dy3": 1.1, "Dy4": 1.13}, "mean_basin_volumes_Å3": {"Dy": 20.6, "Co": 29.1, "Ga": 34.1}}, "structure": {"cell": {"a": 9.947, "c": 6.905}, "sites": [["Dy", "2a", 0, 0, 0], ["Dy", "2b", "1/3", "2/3", 0.0984], ["Dy", "6c", 0.1725, 0.8275, 0.7796], ["Dy", "6c", 0.4631, 0.5369, 0.4794], ["Co", "2b", "1/3", "2/3", 0.7128], ["Ga", "6c", 0.1638, 0.8362, 0.2286]], "relaxed_in": "r²SCAN", "starting_structure": "a calculated one from the Materials Project"}, "ground_state": {"method": "r²SCAN", "program": "our DFT code", "energy_above_hull_meV_per_atom": 0, "magnetic_order_without_4f_moments": "antiferromagnetic"}, "notes_on_the_results": {"notes": ["The remaining notes are on the crystal's structure and ground state.", "Calculated moments can open a gap as narrow as this crystal's in one that is really a metal, as r²SCAN's do in TaSe₂, though a real gap may also be wider."]}, "run_times": {"this_property": ["Our DFT code, r²SCAN single point with Bader charges (48 atoms, 48 k-points, spin-polarised): 4.4 min on 16 vCPUs (AMD EPYC)."]}}